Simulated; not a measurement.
{"formula": "Rb2MgUTe4", "space_group": "P2/m", "property": "orbital make-up of the electronic states", "method": {"name": "r²SCAN+rVV10, with Löwdin's projections of the states", "program": "our DFT code", "known_error": "In our tests on 61 crystals, our DFT code and VASP agreed within 0.05 eV on a centre and 1 point on a share nine times in ten, but another choice of orbitals often changes a share by 10 to 60% of itself, and typically moves a centre by 0.1 eV, or by 0.3 for an early metal's d and 0.7 for a metal's p."}, "notes": ["Our DFT code projects the states on free atoms' orbitals, made orthogonal by Löwdin's method, and our own script averages over energy, so counts and shares are approximate.", "A shell's centre is the mean energy of the middle 80% of its filled states, over all its element's atoms, and its marks are the means around their 10% and 90% points. Its count includes its share of the bonds, so a formally empty shell has one too.", "Energies are from the Fermi level, and states are counted down to −12 eV, or −17 for Rb 4p, U 6d, Te 5s and Te 5p. A shell may have gaps between its marks, so its centre is a mean and needn't be a level. Weight in a distant band can pull a mark far out, and the centre too.", "In reality the 5f states of U are much changed by spin–orbit coupling and by correlation, which are left out, so their figures are only a rough guide.", "Densities of states are of both spins, and are converged to about 5%, except beside narrow peaks and in dips. Those at the Fermi level are averaged over about 0.1 eV, so beside a steep edge they take in its tail.", "The empty d shell of Rb isn't projected on, though those of Ca, Sr and Ba are. So the other atoms' figures take in part of that weight, and can read up to about a fifth higher than they would beside one of those three.", "The rest of the states lies in shells that aren't named, such as most elements' outer s, or in no orbital, as between the atoms. Most metals' empty p shells aren't projected on, so their neighbours' counts and shares take in part of that weight.", "The d shell of U is wide enough to take in part of the neighbours' states, so its weight in the filled states and at the Fermi level can be too high.", "These states are calculated without spin–orbit coupling, which would split Rb 4p and Te 5p.", "The remaining notes are on the crystal's structure and ground state.", "A partly filled 5f shell has several states in r²SCAN, and a calculation can end in one that is up to 0.1 eV per atom above the lowest, with another gap and another ranking of the magnetic orders. In our tests, r²SCAN's volumes for metals with moments on uranium ran from 4% too small to 7% too large.", "DFT can miss strong correlation in the 5f bands of uranium, so the real states at the Fermi level may be quite different.", "r²SCAN+rVV10 can give a metal moments that are too large, or that the real one lacks, and can choose the wrong order."], "caution": "The crystal's structure or ground state is in some doubt; see the notes after the results.", "structure": {"cell": {"a": 7.643, "b": 4.489, "c": 8.821, "beta": 107.52}, "sites": [["Rb", "1a", 0, 0, 0], ["Rb", "1e", 0.5, 0.5, 0], ["Mg", "1f", 0, 0.5, 0.5], ["U", "1g", 0.5, 0, 0.5], ["Te", "2m", 0.2269, 0, 0.6915], ["Te", "2n", 0.2653, 0.5, 0.2977]], "relaxed_in": "r²SCAN+rVV10", "starting_structure": "a calculated one from the Alexandria database"}, "values": {"filled_shells": {"Rb 4p": {"electrons_per_atom": 6.0, "centre_eV": -11.95, "lower_mark_eV": -12.2, "upper_mark_eV": -11.5}, "U 6d": {"electrons_per_atom": 2.4, "centre_eV": null, "lower_mark_eV": null, "upper_mark_eV": -1.7}, "U 5f": {"electrons_per_atom": 2.9, "centre_eV": -1.15, "lower_mark_eV": -2.1, "upper_mark_eV": -0.5}, "Te 5s": {"electrons_per_atom": 1.8, "centre_eV": -10.72, "lower_mark_eV": -11.5, "upper_mark_eV": -9.9}, "Te 5p": {"electrons_per_atom": 4.8, "centre_eV": -2.32, "lower_mark_eV": -3.7, "upper_mark_eV": -1.3}}, "states_at_the_fermi_level_per_eV_per_atom": 0.28, "mean_states_per_eV_per_atom_in_ranges_from_the_fermi_level": {"−1.5 to 0 eV": 0.53, "−0.3 to 0 eV": 0.12, "0 to 0.3 eV": 0.36, "0 to 1.5 eV": 0.72}, "shares_at_the_fermi_level_percent": {"U 5f": 70, "Te 5p": 24, "U 6d": 3, "Te 5s": 1, "the rest": 3}, "states_at_the_fermi_level_per_eV_per_atom_of_its_element": {"U 6d": 0.059, "U 5f": 1.56, "Te 5s": 0.004, "Te 5p": 0.13}}, "ground_state": {"method": "r²SCAN+rVV10", "program": "our DFT code", "energy_above_hull_meV_per_atom": 27, "magnetic_order": "ferromagnetic", "kind_of_order_is_decided_in_this_method": false}, "notes_on_the_results": {"notes": ["Part of U 6d lies far down, among the s bands, which pull its lower mark down to −10.8 eV, and can pull its centre too, which comes out at −3.73 eV, so neither is given as a value.", "Within 1.5 eV of the Fermi level the density of states, per eV and atom and averaged over about 0.1 eV, is highest (2.16) at +1.40 eV. Within 1.5 eV of the Fermi level it is lowest (0.063) at −0.30 eV.", "The remaining notes are on the crystal's structure and ground state.", "The ground state's moments on uranium are the spins alone, without the orbital moments that spin–orbit coupling brings. The real moments on uranium, and their order, may be quite different, and in many such metals they vanish.", "The magnetic order is undecided, since the lowest states are too close to rank with confidence."]}, "run_times": {"this_property": ["Our DFT code, r²SCAN+rVV10 single point with density of states (8 atoms, 200 k-points, 1,080-point k-mesh for the density of states, spin-polarised): 2.9 min on 16 vCPUs (Intel Xeon)."]}}